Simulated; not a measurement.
{"material": "amorphous Hf₅₀Si₂₄Ba₁₅Ti₁₁ oxide", "nominal_atomic_percent": {"Ba": 5.26, "Hf": 17.54, "O": 64.91, "Si": 8.42, "Ti": 3.86}, "how_its_cells_were_made": "The learned potential PET-MAD-S 1.6 cooled 6 melts of about 99 atoms (starting temperature 4300 to 4500 K) at 94 to 98 K/ps, with its pressure corrected to DFT's, to 45% of their starting temperature, and then to 300 K in a few ps. VASP, in r²SCAN+rVV10 without spin, then relaxed each glass's atoms and volume at 0 K. Springs kept the hot anions from pairing. So fast a quench leaves more disorder than a real glass has, and the composition may really crystallise or unmix.", "cell": "Number 6 of 6. One cell's values scatter about the glass's.", "atoms_in_the_cell": {"Ba": 5, "Hf": 18, "O": 67, "Si": 9, "Ti": 4}, "structure": {"method": "A learned potential's quench, last relaxed in r²SCAN+rVV10 by our DFT code.", "cubic_cell_side_angstrom": 11.389, "positions_angstrom": {"Ba": [[5.17, 2.05, 3.6], [8.25, 7.48, 5.83], [10.26, 6.96, 10.72], [0.26, 1.84, 6.6], [10.16, 2.03, 10.8]], "Hf": [[8.06, 11.15, 2.68], [5.62, 9.91, 5.63], [11.09, 5.84, 2.96], [1.86, 8.32, 2.09], [1.96, 0.74, 1.4], [7.77, 9.48, 10.6], [4.73, 9.58, 9.35], [5.91, 1.19, 10.82], [1.25, 9.83, 7.69], [2.67, 10.69, 4.48], [6.91, 4.19, 10.79], [4.68, 1.15, 7.39], [1.89, 5.93, 11.39], [5.76, 6.67, 8.49], [5.07, 10.26, 1.77], [8.78, 2.93, 3.61], [10.62, 9.03, 3.78], [3.52, 7.51, 6.6]], "O": [[7.52, 2.27, 10.54], [3.49, 0.08, 2.7], [9.94, 10.17, 5.42], [6.02, 8.28, 1.92], [8.15, 0.63, 4.54], [0.29, 9.28, 9.76], [8.9, 1.0, 6.92], [5.04, 10.53, 7.58], [5.76, 5.02, 9.53], [4.64, 1.29, 9.33], [5.44, 0.75, 1.27], [6.4, 10.77, 9.96], [11.24, 7.85, 2.13], [9.46, 10.84, 10.49], [7.52, 10.13, 6.28], [9.74, 4.48, 2.93], [1.87, 7.94, 0.01], [7.69, 5.97, 7.81], [7.01, 3.96, 3.29], [1.65, 8.07, 7.01], [1.74, 11.09, 6.27], [3.49, 6.68, 4.63], [8.72, 4.91, 10.04], [10.27, 5.38, 7.96], [1.24, 9.24, 3.91], [1.35, 4.65, 7.08], [8.38, 3.25, 5.55], [7.22, 10.37, 1.01], [1.35, 0.22, 10.84], [8.54, 9.04, 3.04], [6.4, 1.99, 6.88], [7.0, 5.3, 0.98], [8.3, 8.01, 0.6], [1.24, 0.58, 3.59], [10.84, 10.83, 8.04], [0.28, 5.43, 1.0], [10.53, 1.98, 4.17], [2.95, 2.1, 0.43], [0.03, 3.18, 8.83], [10.22, 10.99, 2.83], [5.33, 3.14, 0.27], [6.14, 10.68, 3.52], [5.62, 7.95, 6.83], [3.33, 4.67, 11.14], [10.41, 7.17, 4.44], [6.35, 8.2, 9.73], [5.25, 5.81, 2.95], [4.38, 0.29, 5.4], [3.7, 9.17, 5.44], [3.21, 2.5, 7.18], [6.06, 8.2, 4.49], [2.65, 6.44, 2.02], [3.71, 8.95, 2.79], [3.99, 7.76, 8.73], [1.64, 10.12, 1.29], [2.71, 10.11, 8.98], [0.96, 5.63, 9.59], [3.98, 9.96, 11.26], [3.52, 3.98, 4.92], [4.19, 5.59, 7.22], [1.25, 5.0, 3.82], [0.12, 1.61, 1.64], [8.39, 1.64, 2.11], [7.77, 6.61, 2.96], [3.58, 3.79, 2.25], [9.15, 8.84, 9.11], [8.42, 3.34, 8.07]], "Si": [[7.64, 8.02, 2.09], [10.25, 10.03, 9.33], [3.79, 3.45, 0.66], [8.76, 4.9, 8.41], [8.69, 11.15, 5.82], [7.97, 2.39, 6.83], [11.13, 0.96, 3.09], [6.76, 5.36, 2.56], [0.36, 4.68, 8.41]], "Ti": [[3.02, 5.13, 3.49], [4.82, 7.56, 3.47], [3.11, 4.21, 6.66], [1.9, 9.93, 10.76]]}}, "density": {"method": "The volume that VASP's r²SCAN+rVV10 gave after the learned potential's quench.", "known_error": "It was 4% from the measured density (root mean square) in 45 oxide glasses and dense films.", "g_per_cm3": 6.09}, "thermal_conductivity": {"method": "Calculated by the harmonic theory of Allen and Feldman, in r²SCAN+rVV10 without spin, by our plane-wave PAW DFT code. That relaxed the cell's atoms again at its volume, to 0.003 eV/Å, and found its force constants by perturbation theory, at 500 eV and Γ. They were interpolated to 4×4×4 wavevectors, with the long-ranged forces of the Born charges. A mode's diffusivity sums its couplings to the others by the heat flux, and we gave that sum's delta function a Gaussian's standard deviation of 1.1 meV, which is four spacings of the lower half of the modes. The modes have Bose–Einstein statistics, and the structure is frozen at every temperature. Anharmonicity, the long free paths of sound waves, any electrons' heat and a film's interfaces are left out.", "known_error": "It usually reads low, and it failed its check on films. For about 55 bulk oxide glasses at room temperature, it gave a median 0.8 of the measured value, and 0.65 to 1.1 for eight in ten. About a quarter of those were measured as diffusivities, which we multiplied by our own heat capacities. For 19 oxide and nitride films the median was 0.8 too, but that range was 0.5 to 1.6, and it predicted the changes between one laboratory's films no better than assuming none. In–Zn and In–Ga–Zn oxides read 0.45 to 0.75, and no oxide of Hf or Zr could be checked. Other temperatures are nearly unchecked, and the cold values can be much lower still, as Si₃N₄'s was at 100 K.", "at_300_k_w_per_m_k": 0.581, "along_x_y_and_z_at_300_k_w_per_m_k": [0.603, 0.557, 0.583], "by_temperature_w_per_m_k": {"100 K": 0.321, "150 K": 0.418, "200 K": 0.489, "250 K": 0.542, "300 K": 0.581, "400 K": 0.632, "500 K": 0.662, "600 K": 0.681}}, "dielectric_response": {"method": "Perturbation theory in r²SCAN+rVV10 by our DFT code, on a shifted 2×2×2 mesh, with the ions' part from the harmonic modes at Γ. One soft mode can dominate that part in a cell.", "known_error": "These weren't themselves checked against measurements. In 356 oxide cells both constants were a median 2% above those of a method in VASP, whose static constant erred by about 25% against measured oxides. That one was 1.6 to 1.8 times too high for five of nine films with much La or Zr, and only 0.4 to 0.6 of the four highest measured constants, those of Nb₂O₅, SrTa₂O₆, LaLuO₃ and a bismuth borate.", "electronic_dielectric_constant": 3.47, "static_dielectric_constant": 15.4, "mean_born_charges_e": {"Ba": 2.81, "Hf": 4.66, "O": -2.19, "Si": 3.49, "Ti": 4.38}}, "run_times": ["r²SCAN+rVV10 relaxation, perturbation theory with a field and Allen–Feldman sums in our DFT code (103 atoms): 743 s on 16 vCPUs (AMD EPYC)."]}